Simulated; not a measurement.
{"formula": "Mn3Fe2V(PO4)6", "space_group": "P1", "property": "refractive index and optical absorption", "method": {"name": "r²SCAN+U by independent particles, moved to HSE06's gap, without excitons, local fields, phonons or spin–orbit coupling", "program": "dft", "known_error": "We have no test on magnets, and in our tests on 54 other crystals with direct gaps over 1.2 eV, it missed the refractive index measured below the gap by 3% on average."}, "notes": ["HSE06 can hold up moments and open a false gap in a compound that is really a metal, as many with one d electron or a mixed valence are.", "The onsets share the error of HSE06's gap. In our tests on 44 magnetic insulators of 3d metals, HSE06 missed the measured gap, mostly an edge of absorption, by 0.7 eV on average, and was usually too wide.", "Coordinates of k are in the reciprocal axes of the conventional cell.", "The remaining notes are on the crystal's structure and ground state.", "In our tests on oxides, the gap in r²SCAN with a U missed measured ones by 0.5 eV on average, and was about as often too wide as too narrow.", "r²SCAN+U can choose the wrong magnetic order, or give one to a crystal that really has none.", "With a U, an order of the d orbitals can distort a crystal far more than it really does."], "caution": "Some of these results are doubtful; see the notes after them.", "values": {"refractive_index_at_long_wavelengths": 1.93, "electronic_permittivity": 3.72, "refractive_index_at_589_nm": 2.08, "refractive_index_at_589_nm_by_polarisation": {"at 7° from b": 2.02, "at 7° from a": 2.07, "nearly perpendicular to the ab plane": 2.16}, "birefringence_at_long_wavelengths": 0.043, "birefringence_at_589_nm": 0.139, "abbe_number": null, "onset_of_direct_absorption_at_1_per_μm_eV": 2.4, "onset_above_band_gap_eV": 1.14, "onset_of_direct_absorption_at_10_per_μm_eV": 2.61, "direct_absorption_at_589_nm_per_μm": 0, "efficiency_of_an_ideal_solar_cell_0.5_μm_thick_by_direct_absorption_percent": 6.6}, "structure": {"cell": {"a": 8.234, "b": 8.437, "c": 8.532, "alpha": 60.41, "beta": 61.29, "gamma": 89.98}, "sites": [["Mn", "1a", 0, 0, 0], ["Mn", "1a", 0.1443, 0.7119, 0.577], ["Mn", "1a", 0.5019, 0.5026, 0.992], ["Fe", "1a", 0.07, 0.3578, 0.2836], ["Fe", "1a", 0.5725, 0.8572, 0.2841], ["V", "1a", 0.6417, 0.2176, 0.57], ["P", "1a", 0.3064, 0.3906, 0.5068], ["P", "1a", 0.3195, 0.8162, 0.7887], ["P", "1a", 0.3341, 0.1141, 0.0629], ["P", "1a", 0.8235, 0.3129, 0.0801], ["P", "1a", 0.8237, 0.8981, 0.7845], ["P", "1a", 0.8257, 0.6145, 0.4844], ["O", "1a", 0.0054, 0.4682, 0.8784], ["O", "1a", 0.0088, 0.8682, 0.6528], ["O", "1a", 0.0135, 0.6698, 0.4633], ["O", "1a", 0.1331, 0.8548, 0.9078], ["O", "1a", 0.1363, 0.2327, 0.733], ["O", "1a", 0.1413, 0.0365, 0.1016], ["O", "1a", 0.2707, 0.401, 0.3433], ["O", "1a", 0.3047, 0.6212, 0.9662], ["O", "1a", 0.3089, 0.2797, 0.0953], ["O", "1a", 0.3341, 0.5872, 0.4774], ["O", "1a", 0.3389, 0.8045, 0.6057], ["O", "1a", 0.3736, 0.96, 0.222], ["O", "1a", 0.5016, 0.3526, 0.4654], ["O", "1a", 0.5021, 0.9747, 0.6758], ["O", "1a", 0.5073, 0.1894, 0.8343], ["O", "1a", 0.6341, 0.3459, 0.103], ["O", "1a", 0.6397, 0.7355, 0.9145], ["O", "1a", 0.642, 0.5691, 0.6854], ["O", "1a", 0.8103, 0.1145, 0.1073], ["O", "1a", 0.8143, 0.7779, 0.2942], ["O", "1a", 0.8137, 0.9221, 0.9586], ["O", "1a", 0.8282, 0.0949, 0.617], ["O", "1a", 0.8304, 0.2831, 0.2725], ["O", "1a", 0.8357, 0.4454, 0.4556]], "relaxed_in": "r²SCAN+U (U = 1.7 eV on Mn, 2.5 eV on Fe and 1 eV on V)", "starting_structure": "a calculated one from the Materials Project"}, "ground_state": {"method": "r²SCAN+U", "program": "dft", "energy_above_hull_meV_per_atom": 68, "magnetic_order": "ferromagnetic", "kind_of_order_is_decided_in_this_method": false}, "notes_on_the_results": {"notes": ["Every transition is moved up by 1.40 eV, which makes the least direct gap 2.27 eV, as in HSE06. The band gap in HSE06 is 1.25 eV, and without a phonon or the flip of a spin nothing is absorbed between the two.", "The transition across r²SCAN+U's least direct gap, at the zone-boundary point k = (0, 0, 0.5), is forbidden or nearly so: its Kane energy 2|p|²/m is under 0.01 eV. No transition at that point up to 3.0 eV higher has a mean Kane energy of 1 eV.", "Some polarisation reaches 1 per μm at 2.37 eV, and at 2.48 eV all of them do, a spread of 0.11 eV. The first polarisation lies at 11° from c and the last at 40° from a, 77° apart.", "Up to 9 eV, the mean ε₂, smoothed by 0.1 eV, has peaks of 1.9 at 2.7 eV, 1.9 at 3.9 eV, 2.1 at 5.3 eV and 2.1 at 6.9 eV.", "The mean index rises by 0.3839 from 656 to 486 nm, for an Abbe number of 2.8, which doesn't count, since the crystal absorbs at or near those wavelengths.", "Sunlight (AM1.5G) offers 37.4 mA/cm² above the band gap of 1.25 eV, of which a film 500 nm thick on a mirror, with no reflection at its front, absorbs 7.8 by direct transitions. With only the radiative loss of a perfect absorber with that gap, a film's efficiency would be 6.6%. That is as uncertain as the absorption near the edge.", "The shift exceeds the gap that it corrects, so the strength of the absorption near the edge is uncertain. Where that absorption is strong, the index is uncertain too, even at long wavelengths. In a magnet one shift for all transitions is crude, and those within an ion's own shell, which colour many such crystals, are missing.", "The remaining notes are on the crystal's structure and ground state.", "The crystal's relaxation began in space group R3 with 36 atoms in the primitive cell, and didn't keep that symmetry.", "The magnetic order is undecided, since the lowest states are too close to rank with confidence.", "The gap depends on the order: in r²SCAN+U and on the same k-points, another state, with opposed spins and no net moment, has a gap that is 0.17 eV wider."]}, "run_times": {"this_property": ["HSE06 single point with band energies (36 atoms, 3×3×3 k-mesh, bands at 9 k-points, spin-polarised): 2.5 min on 32 vCPUs (AMD EPYC).", "r²SCAN+U single point with independent-particle optics (36 atoms, 180 k-points, 90-point k-mesh for the optics, 270 bands, k·p interpolation between the k-points, spin-polarised): 7.1 min on 16 vCPUs (AMD EPYC).", "r²SCAN+U single point with independent-particle optics (36 atoms, 180 k-points, 1 k-point for the optics, 75 empty bands, spin-polarised): 11 min on 16 vCPUs (AMD EPYC).", "Together these used 6.3 vCPU-hours."]}}